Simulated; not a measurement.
{"formula": "Zn2Ti3O8", "space_group": "C2/m", "property": "surface energy and band edges", "of": {"face": "(1 0 0)", "termination": "Zn, with 4 O at 0.72 Å beneath it as cut"}, "method": {"name": "r²SCAN on a slab, with HSE06 for the band edges that are marked so", "program": "dft", "known_error": "In our tests on ten faces, ionisation energies were on average 0.4 eV off in HSE06 and 0.8 in r²SCAN, and up to 1.1 and 1.7 too low (MgO), and seven faces' affinities 0.3 and 0.4 eV off on average, and up to 0.9 and 1.2; the surface energy is untested."}, "notes": ["The cut breaks 6.6 Zn–O (1.96 Å) bonds per nm², for the two new faces together.", "The slab is bare and stoichiometric. A learned potential (PET-OMat) chose its cut and starting positions, from which r²SCAN relaxed it, with its middle held. A reconstruction may have been missed.", "The remaining notes are on the crystal's structure and ground state.", "The gap in r²SCAN is typically 20 to 30% too narrow, by our tests."], "caution": "The crystal's structure or ground state is in some doubt; see the notes after the results.", "structure": {"cell": {"a": 11.448, "b": 5.997, "c": 5.074, "beta": 124.07}, "sites": [["Zn", "4i", 0.3157, 0, 0.7854], ["Ti", "2a", 0, 0, 0], ["Ti", "4h", 0, 0.2661, 0.5], ["O", "4i", 0.1112, 0, 0.4728], ["O", "4i", 0.3898, 0, 0.5052], ["O", "8j", 0.1062, 0.2319, 0.9551]], "relaxed_in": "r²SCAN", "starting_structure": "a calculated one from the Materials Project", "slab": {"atoms": 65, "thickness_A": 23.7, "surface_cell": {"a": 5.07, "b": 6.0, "gamma": 90.0}}}, "values": {"surface_energy_J_per_m2": 0.52, "ionisation_energy_eV": 6.89, "electron_affinity_eV": 4.17, "ionisation_energy_hse06_eV": 7.62, "electron_affinity_hse06_eV": 3.68, "gap_at_face_eV": 2.72, "tensile_surface_stress_averaged_over_directions_N_per_m": -0.5, "outer_atoms_move_out_from_slab_middle_A": {"Zn": -0.41}}, "ground_state": {"method": "r²SCAN", "program": "dft", "energy_above_hull_meV_per_atom": 47, "magnetic_order": "none"}, "notes_on_the_results": {"notes": ["The remaining notes are on the crystal's structure and ground state.", "The crystal's relaxation moved far from the starting structure.", "The crystal lies 47 meV per atom above another structure of this formula, one from the Materials Project in space group P4_332."]}, "run_times": {"this_property": ["The learned potential PET-OMat, first guess at the structure, which DFT may not use (13 atoms): 16 s on 4 vCPUs (AMD EPYC).", "The learned potential PET-OMat, screening and relaxations of candidate slabs, 3 runs (at most 128 atoms): from 91 s (1 face) to 7.7 min (14 faces) on 16 vCPUs, summing to 11 min.", "r²SCAN relaxation in a fixed cell, 6 runs (cell with vacuum): from 14 s (39 atoms, 12 k-points, 5 steps) to 41 s (78 atoms, 9 k-points, 7 steps) on 16 vCPUs (AMD EPYC), summing to 2.6 min.", "r²SCAN single point, 8 runs (cell with vacuum): from 10 s (39 atoms, 9 k-points) to 33 s (78 atoms, 12 k-points) on 16 vCPUs (AMD EPYC), summing to 2.4 min.", "r²SCAN single point, 4 runs: from 10 s (13 atoms, 80 k-points) to 21 s (39 atoms, 9 k-points, cell with vacuum) on 4 vCPUs (AMD EPYC), summing to 53 s.", "r²SCAN single point with band energies, 3 runs (cell with vacuum): from 40 s (52 atoms, 16 k-points, bands at 38 k-points) to 61 s (65 atoms, 16 k-points, bands at 28 k-points) on 16 vCPUs (AMD EPYC), summing to 2.6 min.", "r²SCAN single point with band energies, 2 runs (13 atoms, bands at 1 k-point): 6 s (48 k-points) and 8 s (64 k-points) on 4 vCPUs (AMD EPYC).", "HSE06 single point with band energies (13 atoms, 64 k-points, bands at 1 k-point): 21 s on 16 vCPUs (AMD EPYC).", "HSE06 single point, 3 runs (cell with vacuum): from 31 s (39 atoms, 9 k-points) to 93 s (52 atoms, 6 k-points) on 16 vCPUs (AMD EPYC), summing to 2.7 min.", "Together these used 5.8 vCPU-hours.", "These runs were for 3 cuts of its faces together."]}}